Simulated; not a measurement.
{"material": "amorphous SiO₂/largely crystalline HfO₂ with an oxide layer of 75% Mg and 25% Sc", "family": "dipole layers between amorphous silica and largely crystalline hafnia", "design": {"dopant": "Mg", "codopant": "Sc", "share": 25}, "added_cations_1e14_per_cm2": {"Mg": 5.44, "Sc": 1.81}, "method": "Learned potentials made this structure. NEP89 quenched the two films, and PET-MAD relaxed them, and then, with every mass set to 25 u, melted the middle of the stack at 5000 K, held it at 3200 K for 4.5 ps, cooled it to 1400 K in 9 ps and then to 100 K, and relaxed it. r²SCAN at 500 eV (PAW, Γ point, dipole correction) then relaxed it for up to 12 steps, towards 0.12 eV/Å. Atoms tagged 0 stayed where the potentials put them, and those tagged 2 moved as one body. The undoped stacks' and crystalline oxides' values were calculated beforehand in the DFT code, with the same PAW files. A threshold shift is the vacuum step of a blank, which is the same stack with a layer of HfO₂, less this stack's.", "check_against_measurements": "This method missed its check: for six elements, differences between mean shifts were 0.32 V off, where 0.25 was allowed and predicting no change gives 0.44. That supports a large change's direction, and not its size. The other quantities are unchecked. Measured with Sc alone, in other stacks: −0.05 V for a whole film of its oxide, with fixed charge taken out (Adachi et al., ECS Transactions 11(4), 157, 2007).", "limits": "There is no silicon channel, gate metal or fixed charge, and the layer was put at the interface by hand. The potentials have no explicit long-range electrostatics. PET-MAD's energies favour large dipoles more than r²SCAN's do, so it probably exaggerates differences between layers. The slab's free faces can set its gap. The melt's height is fixed by an assumed volume for each oxide, which the added thickness mostly repeats.", "note": "This is one small glass. Its step scatters from glass to glass by 0.6 to 1.2 V, depending on the layer, so only the mean of many is a prediction. A state's shares are as the DFT code divides it among the atoms, and another division would give other shares.", "zero_of_the_shifts": "The blank only adds HfO₂ to HfO₂, which should shift nothing, yet its vacuum step lies 0.26 ± 0.05 V from that of the stack with no layer, for an unknown cause. So the zero of these shifts is unsure by about that much, and those from the blank were mostly more negative than the measured ones.", "threshold_shift_of_all_cells_V": {"mean": -0.385, "standard_error": 0.079, "cells": 128, "mean_from_the_stack_with_no_layer": -0.121}, "r2SCAN": {"vacuum_step_hafnia_less_silica_eV": -0.855, "slab_gap_eV": 4.076, "highest_filled_state_shares": {"O": 0.95, "Si": 0.0, "Hf": 0.05, "Mg": 0.0, "Sc": 0.0}, "lowest_empty_state_shares": {"O": 0.51, "Si": 0.01, "Hf": 0.22, "Mg": 0.25, "Sc": 0.01}, "threshold_shift_V": -0.704, "largest_force_left_eV_per_angstrom": 0.087, "dopants": {"Mg": {"effective_coordination_number": 3.94, "oxygen_bond_angstrom": 2.042, "share_of_its_oxygens_on_Si": 0.5, "share_of_its_oxygens_on_Hf": 0.73}, "Sc": {"effective_coordination_number": 4.29, "oxygen_bond_angstrom": 2.039, "share_of_its_oxygens_on_Si": 0.38, "share_of_its_oxygens_on_Hf": 0.75}}, "Si_O_Si_bridges": 41, "oxygens_on_one_Si": 14, "O_O_bonds": 0}, "structure_from_the_learned_potentials": {"cell_angstrom": [10.5, 10.5, 28.0], "elements": "O O Si O O O O Si Si O O Si O O O Si O O Si Si Si O O Si O O O Si O O Si Si O O O O O Si Si O O O Si Si O O Si O O Si O O O O O O O O O Si O Si Si O O O O Si Si O O Si O Hf O Hf O Hf Hf O O Hf Hf O O O O Hf O O O O O O O Hf O Hf O Hf O Hf O O Hf O O Hf O O O Hf O Hf O O O O O Hf O O O Hf O O O O Hf Hf O Hf Hf Hf O O O Hf O O O O O Hf Mg O O O O O Mg O Sc O O O Mg Mg Mg Mg Sc", "tags": "01110100010100111001001000001100110001001010111011101010000110101111011111221112112122221122211211111212211122222222111112111212122112122221122211111111111111111", "positions_angstrom": [[2.293, 9.936, 7.058], [7.148, 0.122, 10.275], [7.113, 9.153, 10.947], [2.892, 5.234, 10.92], [10.026, 10.475, 7.263], [0.577, 7.078, 14.368], [7.614, 9.796, 5.954], [3.198, 8.731, 6.464], [0.568, 2.601, 8.531], [5.448, 2.264, 12.129], [9.346, 1.275, 5.166], [4.159, 1.776, 11.187], [1.461, 1.271, 8.539], [9.196, 4.045, 5.298], [8.092, 2.095, 11.503], [6.635, 6.606, 9.545], [9.084, 6.369, 12.408], [6.15, 9.936, 8.11], [1.002, 10.329, 7.958], [8.59, 3.234, 14.746], [3.392, 6.002, 7.34], [3.493, 7.612, 7.616], [6.349, 3.924, 19.285], [0.441, 7.893, 5.663], [5.853, 1.203, 6.148], [0.282, 7.858, 7.305], [1.754, 5.787, 7.406], [6.083, 5.442, 6.605], [7.749, 5.585, 10.107], [4.592, 0.562, 10.174], [0.398, 6.431, 8.115], [9.341, 2.633, 6.087], [5.251, 6.623, 10.411], [3.844, 2.974, 10.174], [2.081, 8.043, 5.391], [0.166, 2.857, 6.989], [4.703, 9.292, 5.982], [3.005, 4.257, 9.676], [6.062, 10.117, 6.493], [10.09, 9.16, 5.082], [7.184, 4.384, 12.273], [6.029, 2.026, 8.609], [4.465, 7.757, 11.299], [9.2, 10.286, 5.858], [1.082, 9.533, 9.424], [1.493, 3.759, 9.177], [1.42, 8.188, 10.358], [9.614, 5.577, 7.52], [0.24, 1.793, 11.833], [6.961, 2.774, 12.427], [9.763, 2.291, 9.438], [6.267, 6.156, 8.048], [4.196, 7.248, 12.802], [4.55, 5.86, 6.139], [2.857, 1.366, 12.06], [10.116, 6.56, 5.152], [7.469, 5.895, 5.832], [5.995, 3.833, 6.609], [8.076, 2.392, 7.067], [5.957, 0.554, 9.284], [5.573, 8.942, 11.489], [9.087, 5.544, 5.943], [9.561, 2.56, 11.023], [3.85, 4.76, 8.31], [0.778, 8.776, 11.741], [3.039, 8.162, 10.558], [7.329, 8.057, 9.753], [1.502, 7.252, 15.685], [6.465, 2.39, 7.091], [9.641, 4.164, 11.22], [0.68, 6.893, 9.658], [8.429, 5.206, 11.522], [3.544, 2.059, 18.797], [7.988, 0.027, 18.742], [4.556, 0.404, 20.908], [8.048, 1.665, 22.487], [5.991, 7.339, 16.006], [1.012, 5.008, 18.517], [6.373, 5.284, 15.943], [6.294, 2.816, 22.916], [8.56, 7.593, 14.681], [7.557, 8.683, 15.922], [9.794, 4.251, 21.385], [3.958, 0.503, 16.8], [4.555, 5.653, 20.903], [9.801, 0.375, 22.861], [1.044, 0.409, 20.904], [4.55, 6.913, 22.484], [9.62, 4.528, 19.206], [6.1, 9.799, 15.174], [9.803, 8.066, 22.914], [8.051, 8.381, 21.101], [4.553, 8.38, 21.096], [3.565, 3.408, 16.575], [9.988, 3.552, 13.975], [4.549, 1.665, 22.487], [4.955, 5.161, 14.518], [4.528, 3.845, 18.421], [8.057, 4.762, 14.946], [3.243, 5.049, 15.548], [2.459, 4.313, 13.875], [1.045, 1.666, 22.486], [7.37, 2.406, 13.983], [1.045, 3.133, 21.095], [1.047, 6.916, 22.481], [2.883, 9.485, 19.156], [8.864, 1.75, 18.744], [7.834, 3.22, 18.024], [6.304, 0.375, 22.859], [4.548, 3.127, 21.092], [2.797, 5.624, 22.847], [9.801, 9.503, 21.388], [8.044, 5.659, 20.904], [2.796, 4.246, 21.382], [8.045, 3.132, 21.097], [1.039, 5.656, 20.901], [6.359, 1.205, 18.027], [2.842, 4.633, 19.238], [4.788, 5.646, 17.413], [9.728, 8.467, 13.199], [1.125, 8.488, 16.608], [2.798, 8.063, 22.913], [0.887, 0.388, 17.523], [4.528, 0.304, 18.726], [0.054, 6.981, 18.597], [6.298, 5.624, 22.86], [7.629, 7.891, 17.956], [6.298, 8.065, 22.918], [0.988, 9.117, 18.479], [6.304, 9.499, 21.39], [8.056, 0.408, 20.906], [2.259, 1.836, 17.055], [8.679, 6.474, 18.95], [6.296, 4.25, 21.387], [6.074, 9.449, 19.214], [9.796, 2.817, 22.914], [2.798, 0.374, 22.855], [8.05, 6.913, 22.488], [2.797, 2.815, 22.912], [6.207, 3.385, 16.685], [9.699, 9.47, 19.306], [1.05, 8.383, 21.09], [9.794, 5.625, 22.857], [2.801, 9.499, 21.387], [1.37, 0.324, 11.21], [9.94, 10.058, 14.301], [1.022, 3.29, 17.618], [1.376, 1.7, 15.178], [8.225, 9.087, 12.081], [3.098, 7.206, 15.319], [5.647, 7.46, 18.027], [1.479, 5.804, 16.561], [10.112, 0.69, 15.906], [7.883, 5.322, 17.523], [8.837, 2.45, 16.136], [8.571, 10.183, 16.821], [9.581, 5.768, 14.222], [5.772, 1.092, 16.051], [4.748, 8.083, 14.583], [3.732, 5.319, 12.641], [1.311, 2.672, 13.473]]}, "structure_after_r2SCAN": {"cell_angstrom": [10.5, 10.5, 28.0], "elements": "O O Si O O O O Si Si O O Si O O O Si O O Si Si Si O O Si O O O Si O O Si Si O O O O O Si Si O O O Si Si O O Si O O Si O O O O O O O O O Si O Si Si O O O O Si Si O O Si O Hf O Hf O Hf Hf O O Hf Hf O O O O Hf O O O O O O O Hf O Hf O Hf O Hf O O Hf O O Hf O O O Hf O Hf O O O O O Hf O O O Hf O O O O Hf Hf O Hf Hf Hf O O O Hf O O O O O Hf Mg O O O O O Mg O Sc O O O Mg Mg Mg Mg Sc", "tags": "01110100010100111001001000001100110001001010111011101010000110101111011111221112112122221122211211111212211122222222111112111212122112122221122211111111111111111", "positions_angstrom": [[2.293, 9.936, 7.058], [6.982, 0.024, 10.346], [6.931, 9.048, 10.996], [2.85, 5.17, 10.91], [10.026, 10.475, 7.263], [0.305, 6.736, 14.29], [7.614, 9.796, 5.954], [3.198, 8.731, 6.464], [0.568, 2.601, 8.531], [5.277, 2.144, 12.018], [9.346, 1.275, 5.166], [3.989, 1.658, 11.084], [1.461, 1.271, 8.539], [9.196, 4.045, 5.298], [7.894, 2.055, 11.286], [6.557, 6.526, 9.57], [8.888, 6.216, 12.372], [6.15, 9.936, 8.11], [1.002, 10.329, 7.958], [8.313, 2.968, 14.724], [3.392, 6.002, 7.34], [3.493, 7.612, 7.616], [5.837, 3.269, 19.209], [0.441, 7.893, 5.663], [5.853, 1.203, 6.148], [0.282, 7.858, 7.305], [1.754, 5.787, 7.406], [6.083, 5.442, 6.605], [7.651, 5.448, 10.058], [4.47, 0.486, 10.047], [0.398, 6.431, 8.115], [9.341, 2.633, 6.087], [5.163, 6.507, 10.404], [3.701, 2.874, 10.085], [2.081, 8.043, 5.391], [0.166, 2.857, 6.989], [4.703, 9.292, 5.982], [2.965, 4.228, 9.647], [6.062, 10.117, 6.493], [10.09, 9.16, 5.082], [7.027, 4.258, 12.235], [6.029, 2.026, 8.609], [4.335, 7.578, 11.326], [9.2, 10.286, 5.858], [1.048, 9.497, 9.418], [1.436, 3.797, 9.152], [1.331, 8.132, 10.365], [9.614, 5.577, 7.52], [-0.007, 1.605, 11.812], [6.789, 2.642, 12.3], [9.739, 2.25, 9.384], [6.267, 6.156, 8.048], [4.031, 7.025, 12.808], [4.55, 5.86, 6.139], [2.701, 1.21, 11.945], [10.116, 6.56, 5.152], [7.469, 5.895, 5.832], [5.995, 3.833, 6.609], [8.076, 2.392, 7.067], [5.897, 0.536, 9.276], [5.399, 8.803, 11.525], [9.087, 5.544, 5.943], [9.413, 2.452, 10.95], [3.85, 4.76, 8.31], [0.622, 8.676, 11.727], [2.934, 8.053, 10.586], [7.226, 7.975, 9.8], [1.166, 6.802, 15.651], [6.465, 2.39, 7.091], [9.532, 4.035, 11.245], [0.602, 6.846, 9.662], [8.28, 5.048, 11.479], [3.07, 1.481, 18.713], [7.468, -0.57, 18.646], [4.023, -0.288, 20.815], [7.515, 0.973, 22.394], [5.622, 6.817, 15.95], [0.5, 4.455, 18.429], [5.956, 4.747, 15.902], [5.761, 2.124, 22.822], [8.299, 7.318, 14.621], [7.14, 8.206, 15.854], [9.261, 3.559, 21.291], [3.446, -0.091, 16.717], [4.022, 4.961, 20.809], [9.268, -0.317, 22.768], [0.511, -0.283, 20.81], [4.017, 6.221, 22.391], [9.082, 3.925, 19.083], [5.652, 9.332, 15.154], [9.27, 7.374, 22.821], [7.518, 7.689, 21.007], [4.02, 7.688, 21.002], [3.164, 2.864, 16.492], [9.717, 3.362, 14.018], [4.016, 0.974, 22.394], [4.564, 4.695, 14.466], [4.018, 3.289, 18.372], [7.734, 4.473, 14.983], [2.873, 4.587, 15.561], [2.106, 4.02, 13.82], [0.512, 0.974, 22.392], [7.215, 2.166, 13.808], [0.512, 2.441, 21.001], [0.514, 6.224, 22.387], [2.378, 8.862, 19.099], [8.366, 1.146, 18.644], [7.419, 2.712, 18.005], [5.771, -0.317, 22.765], [4.014, 2.435, 20.999], [2.264, 4.932, 22.753], [9.268, 8.811, 21.294], [7.51, 4.967, 20.81], [2.263, 3.554, 21.288], [7.512, 2.44, 21.003], [0.506, 4.964, 20.807], [5.814, 0.56, 18.005], [2.318, 4.039, 19.156], [4.322, 5.089, 17.334], [9.532, 8.214, 13.17], [0.732, 7.986, 16.603], [2.265, 7.371, 22.819], [0.427, -0.092, 17.481], [4.004, -0.312, 18.646], [-0.449, 6.378, 18.492], [5.765, 4.932, 22.767], [7.248, 7.443, 17.883], [5.765, 7.373, 22.824], [0.491, 8.646, 18.421], [5.77, 8.807, 21.296], [7.523, -0.284, 20.812], [1.824, 1.319, 16.957], [8.189, 5.982, 18.927], [5.763, 3.558, 21.293], [5.506, 8.757, 19.112], [9.262, 2.125, 22.821], [2.265, -0.318, 22.761], [7.516, 6.221, 22.395], [2.264, 2.123, 22.819], [5.842, 2.804, 16.577], [9.17, 8.846, 19.226], [0.517, 7.691, 20.997], [9.261, 4.933, 22.763], [2.268, 8.807, 21.294], [1.19, 0.184, 11.219], [9.721, 9.764, 14.294], [0.555, 2.77, 17.491], [0.976, 1.307, 15.107], [8.038, 8.95, 12.131], [2.767, 6.761, 15.327], [5.233, 6.947, 17.944], [1.084, 5.326, 16.477], [9.646, 0.329, 15.908], [7.276, 4.861, 17.579], [8.477, 2.12, 16.089], [8.112, 9.736, 16.715], [9.245, 5.507, 14.198], [5.264, 0.601, 16.058], [4.367, 7.755, 14.63], [3.441, 5.123, 12.716], [0.965, 2.422, 13.498]]}, "run_times": ["melt and quench of 2 cells with the learned potential PET-MAD, 64 runs (161 atoms): 1,972 to 5,791 s each on 4 vCPUs (AMD EPYC, Intel Xeon).", "r²SCAN relaxation, 128 runs (161 atoms): 85 to 767 s each on 16 vCPUs (AMD EPYC, Intel Xeon).", "HSE06 single point, 4 runs (161 atoms): 411 to 1,130 s each on 16 vCPUs (AMD EPYC, Intel Xeon)."]}